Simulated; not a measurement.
{"formula": "La3Ag4Zn2", "space_group": "C2/m", "property": "orbital make-up of the electronic states", "method": {"name": "r²SCAN, with Löwdin's projections of the states", "program": "our DFT code", "known_error": "In our tests on 61 crystals, our DFT code and VASP agreed within 0.05 eV on a centre and 1 point on a share nine times in ten, but another choice of orbitals often changes a share by 10 to 60% of itself, and typically moves a centre by 0.1 eV, or by 0.3 for an early metal's d and 0.7 for a metal's p."}, "notes": ["Our DFT code projects the states on free atoms' orbitals, made orthogonal by Löwdin's method, and our own script averages over energy, so counts and shares are approximate.", "A shell's centre is the mean energy of the middle 80% of its filled states, over all its element's atoms, and its marks are the means around their 10% and 90% points. Its count includes its share of the bonds, so a formally empty shell has one too.", "In our tests against measurement (in arXiv:1505.05245 and arXiv:2007.11150), r²SCAN put the d states of Zn and Cd 1.6 to 3.2 eV too high.", "Energies are from the Fermi level, and states are counted down to −12 eV, or −17 for La 5d and Zn 3d. A shell may have gaps between its marks, so its centre is a mean and needn't be a level. Weight in a distant band can pull a mark far out, and the centre too.", "Densities of states are of both spins, and are converged to about 5%, except beside narrow peaks and in dips. Those at the Fermi level are averaged over about 0.1 eV, so beside a steep edge they take in its tail.", "The rest of the states lies in shells that aren't named, such as most elements' outer s, or in no orbital, as between the atoms. Most metals' empty p shells aren't projected on, so their neighbours' counts and shares take in part of that weight.", "The d shell of La is wide enough to take in part of the neighbours' states, so its weight in the filled states and at the Fermi level can be too high.", "The f shell of La is empty in the free atom, so its count is mixed in from other states, and its weight in the filled states and at the Fermi level depends much on the projection."], "values": {"filled_shells": {"La 5d": {"electrons_per_atom": 2.5, "centre_eV": -1.93, "lower_mark_eV": -5.4, "upper_mark_eV": -0.2}, "La 4f": {"electrons_per_atom": 0.2, "centre_eV": -1.53, "lower_mark_eV": -5.3, "upper_mark_eV": -0.1}, "Ag 4d": {"electrons_per_atom": 9.8, "centre_eV": -5.12, "lower_mark_eV": -5.8, "upper_mark_eV": -4.4}, "Zn 3d": {"electrons_per_atom": 10.0, "centre_eV": -7.36, "lower_mark_eV": -7.4, "upper_mark_eV": -7.1}}, "states_at_the_fermi_level_per_eV_per_atom": 0.7, "mean_states_per_eV_per_atom_in_ranges_from_the_fermi_level": {"−1.5 to 0 eV": 0.5, "−0.3 to 0 eV": 0.73, "0 to 0.3 eV": 0.67, "0 to 1.5 eV": 0.81}, "shares_at_the_fermi_level_percent": {"La 5d": 60, "La 4f": 7, "Ag 4d": 3, "the rest": 30}, "states_at_the_fermi_level_per_eV_per_atom_of_its_element": {"La 5d": 1.26, "La 4f": 0.15, "Ag 4d": 0.041, "Zn 3d": 0.007}}, "structure": {"cell": {"a": 11.078, "b": 4.724, "c": 8.995, "beta": 113.6}, "sites": [["La", "2a", 0, 0, 0], ["La", "4i", 0.3367, 0, 0.3343], ["Ag", "4i", 0.0621, 0, 0.388], ["Ag", "4i", 0.2816, 0, 0.9383], ["Zn", "4i", 0.3851, 0, 0.716]], "relaxed_in": "r²SCAN", "starting_structure": "a calculated one from the Alexandria database"}, "ground_state": {"method": "r²SCAN", "program": "our DFT code", "energy_above_hull_meV_per_atom": 6, "magnetic_order": "none"}, "notes_on_the_results": {"notes": ["Within 1.5 eV of the Fermi level the density of states, per eV and atom and averaged over about 0.1 eV, is highest (1.14) at +0.90 eV. It stays above half of that from −0.68 to +1.23 eV. Within 1.5 eV of the Fermi level it is lowest (0.25) at −1.05 eV."]}, "run_times": {"this_property": ["Our DFT code, r²SCAN single point with density of states (9 atoms, 9×9×9 k-mesh, 16×16×16 k-mesh for the density of states): 99 s on 16 vCPUs (AMD EPYC)."]}}